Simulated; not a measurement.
{"formula": "ZrTaVO6", "space_group": "P4_2nm", "property": "orbital make-up of the electronic states", "method": {"name": "r²SCAN+U (U = 1 eV on V), with Löwdin's projections of the states", "program": "our DFT code", "known_error": "In our tests on eleven compounds of Cr to Ni, VASP's U, which acts on other orbitals than our DFT code's, gave the d states 1 to 9 points more of the valence edge, in one made the lowest empty state another band's, and moved the d states' centre up by up to 0.4 eV and the anion's p down by up to 0.6 in the five where those were compared, while another choice of orbitals often changes a share by 10 to 60% of itself."}, "notes": ["Our DFT code projects the states on free atoms' orbitals, made orthogonal by Löwdin's method, and our own script averages over energy, so counts and shares are approximate.", "A shell's centre is the mean energy of the middle 80% of its filled states, over all its element's atoms, and its marks are the means around their 10% and 90% points. Its count includes its share of the bonds, so a formally empty shell has one too.", "What a shell has below the lowest energy that is counted, as in the 2s bands of N, O and F, is left out, so its count can be short.", "Energies are from the valence-band top, and states are counted down to −12 eV. A shell may have gaps between its marks, so its centre is a mean and needn't be a level. Weight in a distant band can pull a mark far out, and the centre too.", "The U lowers the filled states of the shell that it acts on and raises the empty ones, so these figures depend on its size.", "The shares of the highest filled and the lowest empty state are means over any states that are degenerate with them. Those within 0.3 eV can differ, since a flatter band nearby can outweigh that state.", "The rest of the states lies in shells that aren't named, such as most elements' outer s, or in no orbital, as between the atoms. Most metals' empty p shells aren't projected on, so their neighbours' counts and shares take in part of that weight.", "These states are calculated without spin–orbit coupling, which would split Ta 5d.", "The remaining notes are on the crystal's structure and ground state.", "In our tests on oxides, the gap in r²SCAN with a U missed measured ones by 0.5 eV on average, and was about as often too wide as too narrow.", "r²SCAN+U can choose the wrong magnetic order, or give one to a crystal that really has none."], "caution": "The crystal's structure or ground state is in some doubt; see the notes after the results.", "values": {"filled_shells": {"Zr 4d": {"electrons_per_atom": 1.7, "centre_eV": -4.83, "lower_mark_eV": -6.3, "upper_mark_eV": -2.7}, "Ta 5d": {"electrons_per_atom": 2.3, "centre_eV": -5.31, "lower_mark_eV": -6.4, "upper_mark_eV": -3.2}, "V 3d": {"electrons_per_atom": 3.0, "centre_eV": -2.12, "lower_mark_eV": -5.6, "upper_mark_eV": -0.1}, "O 2p": {"electrons_per_atom": 4.9, "centre_eV": -3.91, "lower_mark_eV": -6.0, "upper_mark_eV": -2.2}}, "shares_within_0.3_eV_of_the_valence_band_top_percent": {"V 3d": 75, "O 2p": 19, "Ta 5d": 2, "Zr 4d": 2, "the rest": 2}, "shares_within_0.3_eV_of_the_conduction_band_bottom_percent": {"V 3d": 79, "O 2p": 8, "Ta 5d": 8, "Zr 4d": 4, "the rest": 1}, "shares_of_the_highest_filled_state_percent": {"V 3d": 72, "O 2p": 23, "Ta 5d": 2, "Zr 4d": 2, "the rest": 1}, "shares_of_the_lowest_empty_state_percent": {"V 3d": 80, "Ta 5d": 11, "O 2p": 4, "Zr 4d": 4}}, "structure": {"cell": {"a": 4.743, "c": 9.355}, "sites": [["Zr", "2a", 0, 0, 0], ["Ta", "2a", 0, 0, 0.3367], ["V", "2a", 0, 0, 0.67], ["O", "4c", 0.1898, 0.1898, 0.4998], ["O", "4c", 0.1983, 0.1983, 0.1783], ["O", "4c", 0.2034, 0.2034, 0.8324]], "relaxed_in": "r²SCAN+U (U = 1 eV on V)", "starting_structure": "a calculated one from the Alexandria database"}, "ground_state": {"method": "r²SCAN+U", "program": "our DFT code", "energy_above_hull_meV_per_atom": 35, "magnetic_order": "antiferromagnetic", "kind_of_order_is_decided_in_this_method": false}, "notes_on_the_results": {"notes": ["The remaining notes are on the crystal's structure and ground state.", "The magnetic order is undecided, since the lowest states are too close to rank with confidence.", "The gap depends on the order: in r²SCAN+U and on the same k-points, another state, with a net moment of 2.0 μB per formula unit, has a gap that is 0.09 eV narrower.", "The electrons with a U may settle in several states, and this is the lowest that a search found in this cell."]}, "run_times": {"this_property": ["Our DFT code, r²SCAN+U single point with density of states (36 atoms, 54 k-points, 432-point k-mesh for the density of states, spin-polarised): 13 min on 16 vCPUs (AMD EPYC)."]}}